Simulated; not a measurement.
{"formula": "Na3GaB4O9", "space_group": "P2_1/m", "property": "infrared spectrum", "method": {"name": "r²SCAN, from the harmonic vibrations at Γ and the Born charges", "program": "dft", "known_error": "In our tests of r²SCAN on 200 measured infrared and Raman lines of 41 crystals, half of the frequencies were within 1.6% and nine in ten within 7%, soft ones worst, but no intensity was compared with a measurement."}, "notes": ["By symmetry, the optical modes are 29Ag + 22Bg, seen in Raman spectra alone; and 21Au + 27Bu, seen in infrared spectra alone.", "Only a few kinds of bond are examined in naming a mode's motion, so it may also stretch others.", "The lines are at their harmonic, transverse frequencies. Stability away from Γ wasn't calculated. Intensities are areas, averaged over directions and for a mole of the formula as it's written. A relative one has the largest as 100, and is null where symmetry forbids the line. Brackets give the direction of the field that is absorbed. Only the main shares of the kinetic energy are given.", "The remaining notes are on the crystal's structure and ground state.", "The gap in r²SCAN is typically 20 to 30% too narrow, by our tests."], "caution": "Some of these results are doubtful; see the notes after them.", "values": {"infrared_active_lines": 48, "strongest_line_cm-1": 1355, "its_intensity_km_per_mol": 1388, "total_intensity_km_per_mol": 10940, "highest_polar_longitudinal_frequency_cm-1": 1454, "lines": [{"frequency_cm-1": 93, "symmetry": "Bg", "relative_intensity": null, "raman_active": true, "kinetic_energy": "Na 57%, O 25%"}, {"frequency_cm-1": 102, "symmetry": "Ag", "relative_intensity": null, "raman_active": true, "kinetic_energy": "Ga 41%, Na 31%, O 25%"}, {"frequency_cm-1": 112, "symmetry": "Bg", "relative_intensity": null, "raman_active": true, "kinetic_energy": "O 67%, Na 20%", "motion": "turns B₄O₉ groups"}, {"frequency_cm-1": 115, "symmetry": "Ag", "relative_intensity": null, "raman_active": true, "kinetic_energy": "O 50%, Na 20%, Ga 15%"}, {"frequency_cm-1": 125, "symmetry": "Au (∥ b)", "relative_intensity": 3, "raman_active": false, "kinetic_energy": "Na 81%"}, {"frequency_cm-1": 131, "symmetry": "Au (∥ b)", "relative_intensity": 0, "raman_active": false, "kinetic_energy": "O 83%", "motion": "bends B₄O₉ groups"}, {"frequency_cm-1": 142, "symmetry": "Ag", "relative_intensity": null, "raman_active": true, "kinetic_energy": "Na 89%"}, {"frequency_cm-1": 143, "symmetry": "Bg", "relative_intensity": null, "raman_active": true, "kinetic_energy": "O 62%, Na 19%"}, {"frequency_cm-1": 149, "symmetry": "Au (∥ b)", "relative_intensity": 0, "raman_active": false, "kinetic_energy": "Na 84%"}, {"frequency_cm-1": 151, "symmetry": "Bg", "relative_intensity": null, "raman_active": true, "kinetic_energy": "Na 47%, O 39%"}, {"frequency_cm-1": 157, "symmetry": "Bg", "relative_intensity": null, "raman_active": true, "kinetic_energy": "Na 64%, O 28%"}, {"frequency_cm-1": 159, "symmetry": "Bu (⊥ b)", "relative_intensity": 10, "raman_active": false, "kinetic_energy": "Na 69%, O 17%"}, {"frequency_cm-1": 164, "symmetry": "Au (∥ b)", "relative_intensity": 0, "raman_active": false, "kinetic_energy": "Na 66%, O 29%"}, {"frequency_cm-1": 164, "symmetry": "Bu (⊥ b)", "relative_intensity": 3, "raman_active": false, "kinetic_energy": "Na 91%"}, {"frequency_cm-1": 168, "symmetry": "Ag", "relative_intensity": null, "raman_active": true, "kinetic_energy": "Na 42%, O 40%"}, {"frequency_cm-1": 171, "symmetry": "Au (∥ b)", "relative_intensity": 9, "raman_active": false, "kinetic_energy": "O 52%, Na 33%"}, {"frequency_cm-1": 175, "symmetry": "Bg", "relative_intensity": null, "raman_active": true, "kinetic_energy": "O 49%, Na 31%, Ga 18%"}, {"frequency_cm-1": 178, "symmetry": "Ag", "relative_intensity": null, "raman_active": true, "kinetic_energy": "Na 44%, Ga 38%"}, {"frequency_cm-1": 190, "symmetry": "Bu (⊥ b)", "relative_intensity": 4, "raman_active": false, "kinetic_energy": "Na 63%, O 20%"}, {"frequency_cm-1": 200, "symmetry": "Bu (⊥ b)", "relative_intensity": 0, "raman_active": false, "kinetic_energy": "Na 57%, O 24%, Ga 16%"}, {"frequency_cm-1": 201, "symmetry": "Bg", "relative_intensity": null, "raman_active": true, "kinetic_energy": "Na 83%"}, {"frequency_cm-1": 202, "symmetry": "Ag", "relative_intensity": null, "raman_active": true, "kinetic_energy": "Na 71%, O 17%"}, {"frequency_cm-1": 202, "symmetry": "Au (∥ b)", "relative_intensity": 0, "raman_active": false, "kinetic_energy": "O 53%, Na 28%"}, {"frequency_cm-1": 211, "symmetry": "Ag", "relative_intensity": null, "raman_active": true, "kinetic_energy": "Na 46%, O 38%"}, {"frequency_cm-1": 217, "symmetry": "Au (∥ b)", "relative_intensity": 1, "raman_active": false, "kinetic_energy": "O 53%, Ga 27%, Na 17%"}, {"frequency_cm-1": 220, "symmetry": "Bg", "relative_intensity": null, "raman_active": true, "kinetic_energy": "O 46%, Ga 26%, Na 24%"}, {"frequency_cm-1": 234, "symmetry": "Bg", "relative_intensity": null, "raman_active": true, "kinetic_energy": "O 49%, Na 44%"}, {"frequency_cm-1": 236, "symmetry": "Au (∥ b)", "relative_intensity": 6, "raman_active": false, "kinetic_energy": "Na 50%, O 44%"}, {"frequency_cm-1": 238, "symmetry": "Ag", "relative_intensity": null, "raman_active": true, "kinetic_energy": "Na 62%, O 21%, Ga 15%"}, {"frequency_cm-1": 243, "symmetry": "Bu (⊥ b)", "relative_intensity": 14, "raman_active": false, "kinetic_energy": "Ga 39%, O 35%, Na 20%"}, {"frequency_cm-1": 244, "symmetry": "Bu (⊥ b)", "relative_intensity": 0, "raman_active": false, "kinetic_energy": "Na 75%, O 15%"}, {"frequency_cm-1": 271, "symmetry": "Bu (⊥ b)", "relative_intensity": 6, "raman_active": false, "kinetic_energy": "O 43%, Na 31%, Ga 20%"}, {"frequency_cm-1": 276, "symmetry": "Ag", "relative_intensity": null, "raman_active": true, "kinetic_energy": "O 40%, Na 33%, Ga 21%"}, {"frequency_cm-1": 309, "symmetry": "Ag", "relative_intensity": null, "raman_active": true, "kinetic_energy": "O 50%, Na 39%"}, {"frequency_cm-1": 309, "symmetry": "Au (∥ b)", "relative_intensity": 1, "raman_active": false, "kinetic_energy": "O 88%", "motion": "bends B₄O₉ groups"}, {"frequency_cm-1": 317, "symmetry": "Bu (⊥ b)", "relative_intensity": 10, "raman_active": false, "kinetic_energy": "O 62%, Na 19%"}, {"frequency_cm-1": 347, "symmetry": "Bg", "relative_intensity": null, "raman_active": true, "kinetic_energy": "O 83%", "motion": "bends B₄O₉ groups"}, {"frequency_cm-1": 352, "symmetry": "Bu (⊥ b)", "relative_intensity": 4, "raman_active": false, "kinetic_energy": "O 66%, Na 27%", "motion": "bends B₄O₉ groups"}, {"frequency_cm-1": 361, "symmetry": "Ag", "relative_intensity": null, "raman_active": true, "kinetic_energy": "O 77%", "motion": "bends B₄O₉ groups"}, {"frequency_cm-1": 363, "symmetry": "Bg", "relative_intensity": null, "raman_active": true, "kinetic_energy": "O 94%", "motion": "bends B₄O₉ groups"}, {"frequency_cm-1": 369, "symmetry": "Au (∥ b)", "relative_intensity": 9, "raman_active": false, "kinetic_energy": "O 89%", "motion": "bends B₄O₉ groups"}, {"frequency_cm-1": 379, "symmetry": "Au (∥ b)", "relative_intensity": 3, "raman_active": false, "kinetic_energy": "O 81%", "motion": "bends B₄O₉ groups"}, {"frequency_cm-1": 382, "symmetry": "Bg", "relative_intensity": null, "raman_active": true, "kinetic_energy": "O 83%", "motion": "bends B₄O₉ groups"}, {"frequency_cm-1": 414, "symmetry": "Ag", "relative_intensity": null, "raman_active": true, "kinetic_energy": "O 79%", "motion": "bends B₄O₉ groups"}, {"frequency_cm-1": 418, "symmetry": "Bu (⊥ b)", "relative_intensity": 3, "raman_active": false, "kinetic_energy": "O 85%", "motion": "bends B₄O₉ groups"}, {"frequency_cm-1": 433, "symmetry": "Au (∥ b)", "relative_intensity": 0, "raman_active": false, "kinetic_energy": "O 87%", "motion": "bends B₄O₉ groups"}, {"frequency_cm-1": 440, "symmetry": "Bg", "relative_intensity": null, "raman_active": true, "kinetic_energy": "O 88%", "motion": "bends B₄O₉ groups"}, {"frequency_cm-1": 475, "symmetry": "Bu (⊥ b)", "relative_intensity": 0, "raman_active": false, "kinetic_energy": "O 77%, B 21%", "motion": "bends B₄O₉ groups"}, {"frequency_cm-1": 476, "symmetry": "Ag", "relative_intensity": null, "raman_active": true, "kinetic_energy": "O 68%, B 20%", "motion": "bends B₄O₉ groups"}, {"frequency_cm-1": 487, "symmetry": "Bu (⊥ b)", "relative_intensity": 8, "raman_active": false, "kinetic_energy": "O 76%", "motion": "bends B₄O₉ groups"}, {"frequency_cm-1": 492, "symmetry": "Ag", "relative_intensity": null, "raman_active": true, "kinetic_energy": "O 89%", "motion": "bends B₄O₉ groups"}, {"frequency_cm-1": 516, "symmetry": "Bu (⊥ b)", "relative_intensity": 1, "raman_active": false, "kinetic_energy": "O 88%", "motion": "bends B₄O₉ groups"}, {"frequency_cm-1": 517, "symmetry": "Ag", "relative_intensity": null, "raman_active": true, "kinetic_energy": "O 89%", "motion": "bends B₄O₉ groups"}, {"frequency_cm-1": 533, "symmetry": "Bg", "relative_intensity": null, "raman_active": true, "kinetic_energy": "O 80%", "motion": "bends B₄O₉ groups"}, {"frequency_cm-1": 533, "symmetry": "Au (∥ b)", "relative_intensity": 11, "raman_active": false, "kinetic_energy": "O 82%", "motion": "bends B₄O₉ groups"}, {"frequency_cm-1": 553, "symmetry": "Bu (⊥ b)", "relative_intensity": 3, "raman_active": false, "kinetic_energy": "O 77%, B 20%", "motion": "bends B₄O₉ groups"}, {"frequency_cm-1": 563, "symmetry": "Ag", "relative_intensity": null, "raman_active": true, "kinetic_energy": "O 75%, B 18%", "motion": "bends B₄O₉ groups"}, {"frequency_cm-1": 627, "symmetry": "Bg", "relative_intensity": null, "raman_active": true, "kinetic_energy": "O 57%, B 42%", "motion": "bends B₄O₉ groups"}, {"frequency_cm-1": 635, "symmetry": "Au (∥ b)", "relative_intensity": 2, "raman_active": false, "kinetic_energy": "O 62%, B 37%", "motion": "bends B₄O₉ groups"}, {"frequency_cm-1": 652, "symmetry": "Ag", "relative_intensity": null, "raman_active": true, "kinetic_energy": "O 79%, B 16%", "motion": "bends B₄O₉ groups"}, {"frequency_cm-1": 655, "symmetry": "Bu (⊥ b)", "relative_intensity": 5, "raman_active": false, "kinetic_energy": "O 81%", "motion": "bends B₄O₉ groups"}, {"frequency_cm-1": 668, "symmetry": "Bu (⊥ b)", "relative_intensity": 2, "raman_active": false, "kinetic_energy": "O 73%, B 22%", "motion": "bends B₄O₉ groups"}, {"frequency_cm-1": 669, "symmetry": "Ag", "relative_intensity": null, "raman_active": true, "kinetic_energy": "O 75%, B 19%", "motion": "bends B₄O₉ groups"}, {"frequency_cm-1": 682, "symmetry": "Bg", "relative_intensity": null, "raman_active": true, "kinetic_energy": "O 70%, B 30%", "motion": "bends B₄O₉ groups"}, {"frequency_cm-1": 685, "symmetry": "Au (∥ b)", "relative_intensity": 2, "raman_active": false, "kinetic_energy": "O 70%, B 29%", "motion": "bends B₄O₉ groups"}, {"frequency_cm-1": 710, "symmetry": "Ag", "relative_intensity": null, "raman_active": true, "kinetic_energy": "O 64%, B 35%", "motion": "bends B₄O₉ groups"}, {"frequency_cm-1": 718, "symmetry": "Bu (⊥ b)", "relative_intensity": 1, "raman_active": false, "kinetic_energy": "O 73%, B 23%"}, {"frequency_cm-1": 730, "symmetry": "Au (∥ b)", "relative_intensity": 6, "raman_active": false, "kinetic_energy": "O 50%, B 49%", "motion": "bends B₄O₉ groups"}, {"frequency_cm-1": 740, "symmetry": "Bu (⊥ b)", "relative_intensity": 18, "raman_active": false, "kinetic_energy": "B 60%, O 39%", "motion": "bends B₄O₉ groups"}, {"frequency_cm-1": 744, "symmetry": "Bg", "relative_intensity": null, "raman_active": true, "kinetic_energy": "O 53%, B 46%", "motion": "bends B₄O₉ groups"}, {"frequency_cm-1": 745, "symmetry": "Ag", "relative_intensity": null, "raman_active": true, "kinetic_energy": "B 49%, O 49%", "motion": "bends B₄O₉ groups"}, {"frequency_cm-1": 771, "symmetry": "Au (∥ b)", "relative_intensity": 80, "raman_active": false, "kinetic_energy": "B 66%, O 33%", "motion": "stretches B–O"}, {"frequency_cm-1": 785, "symmetry": "Bu (⊥ b)", "relative_intensity": 5, "raman_active": false, "kinetic_energy": "O 94%", "motion": "bends B₄O₉ groups"}, {"frequency_cm-1": 788, "symmetry": "Ag", "relative_intensity": null, "raman_active": true, "kinetic_energy": "O 95%", "motion": "bends B₄O₉ groups"}, {"frequency_cm-1": 805, "symmetry": "Bg", "relative_intensity": null, "raman_active": true, "kinetic_energy": "B 54%, O 45%", "motion": "stretches B–O antisymmetrically"}, {"frequency_cm-1": 831, "symmetry": "Bu (⊥ b)", "relative_intensity": 10, "raman_active": false, "kinetic_energy": "O 70%, B 29%", "motion": "stretches B–O"}, {"frequency_cm-1": 832, "symmetry": "Au (∥ b)", "relative_intensity": 40, "raman_active": false, "kinetic_energy": "B 57%, O 43%", "motion": "stretches B–O antisymmetrically"}, {"frequency_cm-1": 838, "symmetry": "Ag", "relative_intensity": null, "raman_active": true, "kinetic_energy": "O 71%, B 28%", "motion": "stretches B–O"}, {"frequency_cm-1": 851, "symmetry": "Bg", "relative_intensity": null, "raman_active": true, "kinetic_energy": "O 50%, B 50%", "motion": "stretches B–O"}, {"frequency_cm-1": 940, "symmetry": "Ag", "relative_intensity": null, "raman_active": true, "kinetic_energy": "O 53%, B 47%", "motion": "stretches B–O antisymmetrically"}, {"frequency_cm-1": 948, "symmetry": "Bu (⊥ b)", "relative_intensity": 36, "raman_active": false, "kinetic_energy": "O 53%, B 46%", "motion": "stretches B–O antisymmetrically"}, {"frequency_cm-1": 975, "symmetry": "Ag", "relative_intensity": null, "raman_active": true, "kinetic_energy": "O 80%, B 20%", "motion": "stretches B–O"}, {"frequency_cm-1": 982, "symmetry": "Bu (⊥ b)", "relative_intensity": 8, "raman_active": false, "kinetic_energy": "O 93%", "motion": "stretches B–O"}, {"frequency_cm-1": 989, "symmetry": "Au (∥ b)", "relative_intensity": 31, "raman_active": false, "kinetic_energy": "O 84%, B 15%", "motion": "stretches B–O antisymmetrically"}, {"frequency_cm-1": 1017, "symmetry": "Bg", "relative_intensity": null, "raman_active": true, "kinetic_energy": "O 71%, B 28%", "motion": "stretches B–O antisymmetrically"}, {"frequency_cm-1": 1040, "symmetry": "Ag", "relative_intensity": null, "raman_active": true, "kinetic_energy": "B 52%, O 48%", "motion": "stretches B–O"}, {"frequency_cm-1": 1066, "symmetry": "Ag", "relative_intensity": null, "raman_active": true, "kinetic_energy": "B 66%, O 34%", "motion": "stretches B–O"}, {"frequency_cm-1": 1067, "symmetry": "Bu (⊥ b)", "relative_intensity": 82, "raman_active": false, "kinetic_energy": "B 67%, O 33%", "motion": "stretches B–O"}, {"frequency_cm-1": 1079, "symmetry": "Bu (⊥ b)", "relative_intensity": 74, "raman_active": false, "kinetic_energy": "B 65%, O 35%", "motion": "stretches B–O"}, {"frequency_cm-1": 1184, "symmetry": "Ag", "relative_intensity": null, "raman_active": true, "kinetic_energy": "B 79%, O 21%", "motion": "stretches B–O"}, {"frequency_cm-1": 1190, "symmetry": "Bu (⊥ b)", "relative_intensity": 5, "raman_active": false, "kinetic_energy": "B 80%, O 20%", "motion": "stretches B–O"}, {"frequency_cm-1": 1275, "symmetry": "Au (∥ b)", "relative_intensity": 78, "raman_active": false, "kinetic_energy": "B 77%, O 23%", "motion": "stretches B–O"}, {"frequency_cm-1": 1282, "symmetry": "Bg", "relative_intensity": null, "raman_active": true, "kinetic_energy": "B 78%, O 22%", "motion": "stretches B–O"}, {"frequency_cm-1": 1303, "symmetry": "Au (∥ b)", "relative_intensity": 41, "raman_active": false, "kinetic_energy": "B 77%, O 23%", "motion": "stretches B–O"}, {"frequency_cm-1": 1309, "symmetry": "Bg", "relative_intensity": null, "raman_active": true, "kinetic_energy": "B 76%, O 23%", "motion": "stretches B–O"}, {"frequency_cm-1": 1346, "symmetry": "Ag", "relative_intensity": null, "raman_active": true, "kinetic_energy": "B 73%, O 27%", "motion": "stretches B–O"}, {"frequency_cm-1": 1355, "symmetry": "Bu (⊥ b)", "relative_intensity": 100, "raman_active": false, "kinetic_energy": "B 70%, O 30%", "motion": "stretches B–O"}, {"frequency_cm-1": 1381, "symmetry": "Ag", "relative_intensity": null, "raman_active": true, "kinetic_energy": "B 72%, O 28%", "motion": "stretches B–O"}, {"frequency_cm-1": 1394, "symmetry": "Bu (⊥ b)", "relative_intensity": 52, "raman_active": false, "kinetic_energy": "B 72%, O 28%", "motion": "stretches B–O"}]}, "structure": {"cell": {"a": 6.216, "b": 8.688, "c": 6.794, "beta": 99.28}, "sites": [["Na", "2e", 0.0767, 0.25, 0.0045], ["Na", "4f", 0.2477, 0.5332, 0.3231], ["Ga", "2e", 0.2925, 0.25, 0.6343], ["B", "2e", 0.484, 0.25, 0.2798], ["B", "2e", 0.6229, 0.25, 0.9719], ["B", "4f", 0.2541, 0.5446, 0.7804], ["O", "2e", 0.2824, 0.25, 0.3635], ["O", "2e", 0.4335, 0.25, 0.0656], ["O", "2e", 0.576, 0.25, 0.7586], ["O", "4f", 0.137, 0.0867, 0.72], ["O", "4f", 0.2346, 0.6106, 0.9602], ["O", "4f", 0.3839, 0.6081, 0.6553]], "relaxed_in": "r²SCAN", "starting_structure": "a measured one from the Crystallography Open Database"}, "ground_state": {"method": "r²SCAN", "program": "dft", "energy_above_hull_meV_per_atom": 0, "magnetic_order": "none"}, "notes_on_the_results": {"notes": ["The second strongest line, at 1067 cm⁻¹, is 82% as strong as the strongest, so a small error could make them change places.", "The Born charges, as means over directions and each element's atoms, are 1.10 for Na, 2.66 for Ga, 2.10 for B and −1.59 for O. A line's dipole needn't follow from the mean Born charges, since their principal values run from 0.67 to 2.91 for B and from −2.47 to −0.77 for O."]}, "run_times": {"this_property": ["r²SCAN DFPT Γ-point phonons, permittivity and Born charges with their ground state (34 atoms, 36 k-points, further k-points of its own for the field's response): 65 s on 16 vCPUs (AMD EPYC)."]}}